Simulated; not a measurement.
{"formula": "Hg2BeTe3", "space_group": "Cmc2_1", "property": "point defect", "of": {"defect": "Hg on Te's site", "site": ["Te", "4a", 0, 0.3686, 0.8377]}, "method": {"name": "HSE06 supercell at one k-point, with the atoms held where r²SCAN+rVV10 left them after a search in PBEsol, and corrected for its size", "program": "VASP 6.6.1, with our DFT code for the band gap and the permittivities, and pydefect 0.10.1 for the correction", "known_error": "This sort of defect wasn't checked systematically, but donors' levels deeper than 0.1 eV were 0.3 eV from measured ones on average, and anion vacancies' 0.5 eV."}, "notes": ["Charges from +2 to −4 were calculated, in a supercell of 48 atoms whose images lie 10.5 Å apart. There, at one mean-value k-point, away from Γ, VASP relaxed 22 defect structures with PBEsol, and then, with r²SCAN+rVV10, the best at each charge that the defect held. A relaxation stops, often at its first step in the second functional, once it is predicted to gain under 4 meV more in the first or 8 meV in the second, and that gain is counted. One that runs out of steps may have up to 50 meV left. The size correction (after Kumagai and Oba) uses a static permittivity of 15.8 to 15.9 by axis. Of two sites it is on the one that is lowest at a charge of −4, by 0.01 eV in PBEsol. Its other charges were started only there, and on another site its levels may differ.", "Only the nearest neighbours are listed, so longer bonds may be left out.", "The remaining notes are on the crystal's structure and ground state.", "Without spin–orbit coupling, a narrow gap in r²SCAN+rVV10 of a compound of Sb, Te, Hg or Tl can be too wide as well as too narrow.", "With spin–orbit coupling a gap in r²SCAN+rVV10 is usually too narrow, so it needn't be nearer the real one than the gap without."], "caution": "Some of these results are doubtful; see the notes after them.", "structure": {"cell": {"a": 13.102, "b": 7.596, "c": 7.195}, "sites": [["Hg", "8b", 0.1584, 0.1696, 0], ["Be", "4a", 0, 0.3459, 0.494], ["Te", "4a", 0, 0.3686, 0.8377], ["Te", "8b", 0.1506, 0.1866, 0.391]], "relaxed_in": "r²SCAN+rVV10", "starting_structure": "a calculated one from the Open Quantum Materials Database"}, "values": {"host_band_gap_eV": 1.22, "stable_charges": [2, 0, -2], "further_charges_may_be_stable": true, "transition_levels": [{"charges": "+2/0", "above_valence_band_eV": 0.57, "below_conduction_band_eV": 0.65}, {"charges": "0/-2", "above_valence_band_eV": 1.07, "below_conduction_band_eV": 0.15}]}, "ground_state": {"method": "r²SCAN+rVV10", "program": "our DFT code", "energy_above_hull_meV_per_atom": 13, "magnetic_order": "none"}, "notes_on_the_results": {"notes": ["VASP then ran HSE06 on five of the defect's structures and on the perfect cell, with the atoms held. Those are the states that were stable in r²SCAN or might become so, and the hybrid hasn't tested any other charge. The valence-band top is the perfect cell's highest level, moved by r²SCAN's step from its k-point to the true top, and the gap of 1.2 eV is HSE06's by our DFT code. These values leave out spin–orbit coupling, which narrows the ground state's gap by 0.25 eV.", "As the Fermi level rises through the gap, the defect's charge seems to go from +2 to 0, then −2. (+2/0) lies 0.57 eV above the valence-band top and 0.65 eV below the conduction-band bottom. It takes more than one electron at once (negative U), and there the charge +1 lies 0.18 eV higher. (0/−2) lies 1.07 eV above the valence-band top and 0.15 eV below the conduction-band bottom. It takes more than one electron at once, but there the charge −1 lies 0.02 eV higher, so near that a negative U isn't shown.", "Counting from the valence-band top, the study from r²SCAN+rVV10's energies, in the same gap, has (+2/0) at 0.40 eV; (0/−2) at 0.94 eV.", "At a charge of −2, it has 2 Be at 2.26 to 2.69 Å and 2 Hg at 2.85 Å, where Te had 2 Be at 2.44 to 2.48 Å and 2 Hg at 2.82 Å, and lies 0.7 Å off the site, and 2 Hg atoms have moved 1.5 Å off their sites. At a charge of 0, it has 1 Be at 2.37 Å and 1 Hg at 2.89 Å, where Te had 2 Be at 2.44 to 2.48 Å and 2 Hg at 2.82 Å (of which 1 Hg is now 3.25 Å away and 1 Be is now 2.91 Å away), and lies 0.9 Å off the site, and one Hg atom has moved 1.6 Å off its site. At a charge of +2, it has 2 Be at 2.66 to 3.11 Å and 2 Hg at 3.21 to 3.24 Å, where Te had 2 Be at 2.44 to 2.48 Å and 2 Hg at 2.82 Å.", "That near the conduction-band bottom, and at so high a charge, (0/−2) may not lie in the gap at all, given the error of the correction for the cell's size.", "The study in r²SCAN has these doubts, which the hybrid hasn't tested. A separate search, for the crystal's doping limits, found this defect lower, with a formation energy at the valence-band top of 0.50 eV at a charge of +2, though perhaps on another site. So a stable charge or a level may be missing or wrong here."]}, "run_times": {"this_property": ["Our DFT code, r²SCAN single point, 2 runs (12 atoms): 13 s (36 k-points) and 36 s (120 k-points) on 4 vCPUs (AMD EPYC).", "Our DFT code, r²SCAN single point with band energies (12 atoms, 72 k-points, bands at 76 k-points): 22 s on 16 vCPUs (Intel Xeon).", "Our DFT code, r²SCAN single point with band energies, 2 runs (12 atoms, bands at 4 k-points): 16 s (64 k-points) and 22 s (72 k-points) on 4 vCPUs.", "Our DFT code, HSE06 single point with band energies (12 atoms, 48 k-points, bands at 1 k-point): 4.3 min on 16 vCPUs (AMD EPYC).", "Our DFT code, r²SCAN DFPT Γ-point phonons, permittivity and Born charges with their ground state (12 atoms, 72 k-points, further k-points of its own for the field's response): 1.9 min on 16 vCPUs (AMD EPYC).", "pydefect, finite-size charge corrections, 27 runs: 2 to 4 s each on 4 vCPUs, summing to 67 s.", "Its runs, timed or not, include those on the perfect crystal, and the semilocal search for the defect's structures."]}}